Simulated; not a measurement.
{"formula": "Cu2AuAsSe4", "space_group": "I-42m", "property": "orbital make-up of the electronic states", "method": {"name": "r²SCAN, with Löwdin's projections of the states", "program": "our DFT code", "known_error": "In our tests on 61 crystals, our DFT code and VASP agreed within 0.05 eV on a centre and 1 point on a share nine times in ten, but another choice of orbitals often changes a share by 10 to 60% of itself, and typically moves a centre by 0.1 eV, or by 0.3 for an early metal's d and 0.7 for a metal's p."}, "notes": ["Our DFT code projects the states on free atoms' orbitals, made orthogonal by Löwdin's method, and our own script averages over energy, so counts and shares are approximate.", "A shell's centre is the mean energy of the middle 80% of its filled states, over all its element's atoms, and its marks are the means around their 10% and 90% points. Its count includes its share of the bonds, so a formally empty shell has one too.", "Energies are from the Fermi level, and states are counted down to −12 eV, or −17 for As 4s, As 4p and Se 4p. A shell may have gaps between its marks, so its centre is a mean and needn't be a level. Weight in a distant band can pull a mark far out, and the centre too.", "Densities of states are of both spins, and are converged to about 5%, except beside narrow peaks and in dips. Those at the Fermi level are averaged over about 0.1 eV, so beside a steep edge they take in its tail.", "The rest of the states lies in shells that aren't named, such as most elements' outer s, or in no orbital, as between the atoms. Most metals' empty p shells aren't projected on, so their neighbours' counts and shares take in part of that weight.", "These states are calculated without spin–orbit coupling, which would split Au 5d and Se 4p.", "The remaining notes are on the crystal's structure and ground state.", "r²SCAN puts Cu's and Ag's filled d levels too high, so such a compound's gap is typically 0.6 to 1.1 eV too narrow, and can close."], "structure": {"cell": {"a": 5.747, "c": 10.959}, "sites": [["Cu", "4d", 0, 0.5, 0.25], ["Au", "2a", 0, 0, 0], ["As", "2b", 0, 0, 0.5], ["Se", "8i", 0.2389, 0.2389, 0.3653]], "relaxed_in": "r²SCAN", "starting_structure": "a calculated one from the Alexandria database"}, "values": {"filled_shells": {"Cu 3d": {"electrons_per_atom": 9.7, "centre_eV": -2.37, "lower_mark_eV": -4.0, "upper_mark_eV": -1.2}, "Au 5d": {"electrons_per_atom": 9.7, "centre_eV": -3.75, "lower_mark_eV": -5.2, "upper_mark_eV": -1.6}, "As 4s": {"electrons_per_atom": 1.7, "centre_eV": -12.42, "lower_mark_eV": -15.6, "upper_mark_eV": -6.4}, "As 4p": {"electrons_per_atom": 2.8, "centre_eV": null, "lower_mark_eV": null, "upper_mark_eV": -1.9}, "Se 4p": {"electrons_per_atom": 4.6, "centre_eV": -3.92, "lower_mark_eV": -6.2, "upper_mark_eV": -0.8}}, "states_at_the_fermi_level_per_eV_per_atom": 0.15, "mean_states_per_eV_per_atom_in_ranges_from_the_fermi_level": {"−1.5 to 0 eV": 0.69, "−0.3 to 0 eV": 0.28, "0 to 0.3 eV": 0.16, "0 to 1.5 eV": 0.17}, "shares_at_the_fermi_level_percent": {"Se 4p": 59, "Cu 3d": 22, "Au 5d": 8, "As 4s": 5, "As 4p": 2, "the rest": 5}, "states_at_the_fermi_level_per_eV_per_atom_of_its_element": {"Cu 3d": 0.13, "Au 5d": 0.094, "As 4s": 0.059, "As 4p": 0.018, "Se 4p": 0.17}}, "ground_state": {"method": "r²SCAN", "program": "our DFT code", "energy_above_hull_meV_per_atom": 67, "magnetic_order": "none"}, "notes_on_the_results": {"notes": ["Part of As 4p lies far down, among the s bands, which pull its lower mark down to −13.1 eV, and can pull its centre too, which comes out at −5.78 eV, so neither is given as a value.", "Within 1.5 eV of the Fermi level the density of states, per eV and atom and averaged over about 0.1 eV, is highest (1.20) at −1.40 eV. It stays above half of that from −2.93 to −0.73 eV, which reaches beyond those 1.5 eV. Unaveraged, it is under 0.002, as in a gap or a very light band, from about +0.88 to +1.58 eV."]}, "run_times": {"this_property": ["Our DFT code, r²SCAN single point with density of states (8 atoms, 7×7×7 k-mesh, 13×13×13 k-mesh for the density of states): 28 s on 16 vCPUs (AMD EPYC)."]}}